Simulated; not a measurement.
{"formula": "KH3F4", "space_group": "R-3c", "property": "lattice thermal conductivity", "of": {"temperature_K": 600}, "method": {"name": "the phonons' Boltzmann equation with three-phonon, four-phonon and isotope scattering, and wave-like tunnelling between branches, on forces from r²SCAN", "program": "The DFT code, phono3py 4.13 and FourPhonon 1.3, with our own scripts for the force constants", "known_error": "In our tests near 300 K, some in PBEsol, crystals that were too anharmonic for this method or had imaginary modes came out at 0.3 to 4 times the measured value."}, "notes": ["An element's sites are numbered in the order in which the structure lists them.", "Wavevectors q are in the reciprocal axes of the conventional cell.", "The remaining notes are on the crystal's structure and ground state.", "The gap of a halide in r²SCAN is typically 25 to 35% too narrow, by our tests."], "caution": "Some of these results are doubtful; see the notes after them.", "structure": {"cell": {"a": 7.437, "c": 11.509}, "sites": [["K", "6b", 0, 0, 0], ["H", "18e", 0.1909, 0, 0.25], ["F", "6a", 0, 0, 0.25], ["F", "18e", 0.3226, 0, 0.25]], "relaxed_in": "r²SCAN", "starting_structure": "a measured one from the Crystallography Open Database"}, "values": {"conductivity_W_per_m_K": null}, "ground_state": {"method": "r²SCAN", "program": "dft", "energy_above_hull_meV_per_atom": 0, "magnetic_order": "none"}, "notes_on_the_results": {"notes": ["The conductivity isn't settled, since in displacements as large as thermal motion's at 600 K the cubic forces are 42.9% of the harmonic ones, and we trust force constants of the lattice at rest only up to 30%. The fitted force constants give no imaginary phonon.", "Its phonons' widths are on average 79.9% of their frequencies, counting none as over 100%, where we trust this perturbation theory only up to 8%. Without four-phonon scattering, whose calculated rates are unsure once they are so high, the mean width would be 12.3%. The solution itself came to 1.92 W/(m K), as a mean over directions. That and the figures below may be far off, and count as no values. In our tests, crystals that were too anharmonic mostly came out at 0.4 to 0.9 times their measured conductivities, but CuI at 4 times. The force constants were fitted to the forces in 84 randomly displaced supercells, with Born charges found by perturbation theory with r²SCAN.", "By direction, the solution came to 2.77 W/(m K) in the plane of a and b, and 0.20 along c.", "The heat capacity is 2.82 MJ/(m³ K). In displacements as large as classical thermal motion's, the cubic forces are 43% of the harmonic ones. The strongest bonds set that figure, which says little of a loosely held atom. Over all the modes, most of which carry little heat, the phonons' widths are on average 79.9% of their frequencies, and would be 12.3% without four-phonon scattering. Four-phonon collisions make 56% of the scattering of those that carry the heat.", "Half of the heat is carried by phonons below 36 cm⁻¹, and nine tenths below 143, in a spectrum that reaches 3192 and whose widest gap runs from 1045 to 2820. Half is carried by free paths of over 0.99 nm, in modes that hold 0.50% of the heat capacity. Half is carried by phonons that are faster than 2.0 km/s, and half by those that live longer than 0.38 ps. These medians follow whichever modes still carry the heat, so more scattering can raise them. Those figures are of the mean over directions. In the worst one, half of the heat is carried by modes that hold 0.37% of the heat capacity, and the carriers' velocities have a median component that way of 1.4 km/s, and their lifetimes a median of 0.38 ps. In the best, those are 0.24%, 1.6 km/s and 0.38 ps.", "By frequency, in steps of 20 cm⁻¹ from zero, the shares of the heat are 20, 37, 17, 3, 2, 4, 5, 5 and 3%, with 4% above 180. By branch, counted from the lowest at each wavevector, the first 6 carry 20, 45, 10, 0, 0 and 0%, and the other 42 together 24%.", "These are the 8 modes with the largest shares of the heat on this mesh of 441 wavevectors, each with its number of equivalent wavevectors, its frequency, speed and lifetime, and their joint share: branch 2 at q = (1/7, 0, 0), ×6, 20 cm⁻¹, 2.6 km/s, 2.7 ps, 13.1%; branch 2 at q = (0, 1/7, 1/3), ×6, 28 cm⁻¹, 2.2 km/s, 1.4 ps, 5.2%; branch 2 at q = (1/7, 1/7, 0), ×6, 33 cm⁻¹, 2.4 km/s, 1.3 ps, 4.7%; branch 3 at q = (1/7, 0, 0), ×6, 36 cm⁻¹, 4.6 km/s, 0.28 ps, 4.2%; branch 2 at q = (1/7, 1/7, 1/3), ×12, 36 cm⁻¹, 2.1 km/s, 0.67 ps, 3.7%; branch 1 at q = (1/7, 0, 0), ×6, 13 cm⁻¹, 1.7 km/s, 1.5 ps, 3.0%; branch 2 at q = (2/7, 0, 0), ×6, 38 cm⁻¹, 2.5 km/s, 0.82 ps, 2.8%; branch 1 at q = (1/7, 0, 1/3), ×6, 24 cm⁻¹, 2.1 km/s, 0.75 ps, 2.6%. The modes nearest Γ also stand for the longer waves that the mesh misses, so their shares, and those of the lowest frequencies, depend on the mesh. The four-phonon rates are sampled at random, so the lifetime and share of a mode that is scattered mostly that way can be far off.", "It would be 13% higher without four-phonon scattering, the same with one isotope of each element, and the same by relaxation times. Tunnelling between modes gives 97% of it, or 1.8 W/(m K), which is left out of the shares of the heat above. In grains of 100 nm, whose walls scatter every phonon, it is 1.91 W/(m K), or 99% as much. That includes 1.8 W/(m K) of tunnelling, which was calculated again with the walls' scattering added to the modes' widths. Of the heat in those grains, tunnelling aside, half is carried below 37 cm⁻¹ and nine tenths below 144, and the lowest three branches carry 74%. With tunnelling, the conductivity within such a grain is 2.77 W/(m K) along a, 2.77 along b and 0.20 along c. Tunnelling isn't calculated again for the mean values without four-phonon scattering and with one isotope of each element, but is held at 1.8 W/(m K).", "By the fitted force constants, the lowest optical mode at Γ is 65 cm⁻¹, moving the atoms mostly along c, with 96% of its kinetic energy on F (96% on F2); and the lowest mode of the waves that double the cell, at q = (0, 1/2, 1), is 52 cm⁻¹, with 53% of its kinetic energy on K and 45% on F (25% on F2 and 20% on F1). A mode can be low because its atoms are heavy, so these shares needn't show which atom is held most loosely.", "At 600 K its phonons are strongly damped. Heat then also shifts their frequencies, which is left out, and can change the value by a third or more. The widths and the four-phonon share may be too high, and the conductivity too low, since the crystal has stiff bonds, with phonons up to 3192 cm⁻¹, and where such bonds swing, as in a molecular ion, this method can overstate four-phonon scattering. Hydrogen's zero-point motion is large, and its effect on the force constants is left out. In our test, r²SCAN gave LiH 1.5 times its measured conductivity, and NaH 3 times a pressed pellet's.", "A separate calculation of its harmonic spectrum, by frozen waves, found no imaginary mode at its own wavevectors."]}, "run_times": {"this_property": ["Drawing of randomly displaced supercells: 2 s on 4 vCPUs (Intel Xeon).", "r²SCAN single point, 24 runs: from 10 s (48 atoms, 6 k-points) to 17 s (48 atoms, 2×2×2 k-mesh) on 4 vCPUs (AMD EPYC), summing to 5.0 min.", "r²SCAN single point, 64 runs: from 5 s (80 atoms, 4 k-points) to 11 s (80 atoms, 9 k-points) on 16 vCPUs (AMD EPYC), summing to 7.9 min.", "r²SCAN DFPT permittivity and Born charges with their ground state (16 atoms, 50 k-points, further k-points of its own for the field's response): 7 s on 16 vCPUs (AMD EPYC).", "phono3py and FourPhonon, phonon Boltzmann transport with three-phonon scattering and randomly sampled four-phonon processes, after a fit of force constants to given forces (16 atoms, 441 three-phonon q-points): 3.8 min on 16 vCPUs (AMD EPYC).", "Together these used 3.5 vCPU-hours."]}}